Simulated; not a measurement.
{"formula": "KZnB3O6", "space_group": "P-1", "property": "Seebeck coefficient against doping and temperature", "of": {"carriers": "holes"}, "method": {"name": "Boltzmann equation at a constant relaxation time, on HSE06's bands with spin–orbit coupling, as our own script fitted them to its levels and r²SCAN's", "program": "The DFT code and BoltzTraP2 26.3.1", "known_error": "In our only tests with gaps over 1 eV in r²SCAN, on three oxides and TiCoSb, whose gaps reach 2.2 eV, it fell short of all 14 measured coefficients, typically by a third."}, "notes": ["BoltzTraP2 interpolated the bands from 365 k-points that symmetry leaves distinct, and misses further points near the edges by about 2 meV.", "Each mass is that of one parabolic band with as many holes and the same conductivity or Seebeck coefficient.", "The values without an axis are for grains of all orientations side by side. In so low a symmetry the axes are the conductivity's principal ones, which are found anew at each doping and temperature.", "While one sign of carrier conducts, the coefficient depends on how the relaxation time changes with energy, and not on its length. The second set of values has scattering in proportion to the density of states, which in doped crystals missed measurements by more, nearly always falling short, and sometimes had the wrong sign.", "Doping only moves the Fermi level in the static crystal's bands, which is crude at 10²¹ per cm³. Phonon drag and polarons are left out, and whether the crystal can be so doped or so heated isn't calculated.", "The remaining notes are on the crystal's structure and ground state.", "The gap in r²SCAN is typically 20 to 30% too narrow, by our tests."], "caution": "Some of these results are doubtful; see the notes after them.", "values": {"net_doping_per_cm3": [1e+18, 1e+19, 1e+20, 1e+21], "seebeck_coefficient_microvolt_per_K": {"300 K": [703, 505, 308, 124], "600 K": [773, 575, 377, 182], "900 K": [808, 610, 411, 214]}, "seebeck_coefficient_with_scattering_by_density_of_states_microvolt_per_K": {"300 K": [651, 453, 258, 80], "600 K": [733, 535, 337, 146], "900 K": [779, 581, 383, 189]}, "seebeck_coefficient_by_axis_microvolt_per_K": {"best conducting": {"300 K": [699, 501, 304, 120], "600 K": [769, 570, 372, 178], "900 K": [804, 605, 407, 210]}, "second": {"300 K": [710, 511, 315, 130], "600 K": [779, 581, 383, 187], "900 K": [812, 614, 416, 218]}, "third": {"300 K": [710, 512, 317, 137], "600 K": [786, 587, 389, 195], "900 K": [823, 625, 427, 230]}}, "conductivity_over_relaxation_time_1e18_per_ohm_m_s": {"300 K": [0.0084, 0.084, 0.83, 7.3], "600 K": [0.0061, 0.06, 0.6, 5.4], "900 K": [0.0046, 0.046, 0.46, 4.2]}, "conductivity_over_relaxation_time_by_axis_1e18_per_ohm_m_s": {"best conducting": {"300 K": [0.016, 0.16, 1.6, 14], "600 K": [0.011, 0.11, 1.1, 10], "900 K": [0.0085, 0.085, 0.85, 7.8]}, "second": {"300 K": [0.0067, 0.067, 0.66, 6.1], "600 K": [0.0051, 0.051, 0.5, 4.6], "900 K": [0.004, 0.04, 0.39, 3.7]}, "third": {"300 K": [0.002, 0.02, 0.2, 1.8], "600 K": [0.0016, 0.016, 0.16, 1.5], "900 K": [0.0013, 0.013, 0.13, 1.2]}}, "fermi_level_below_the_valence_band_top_eV": {"300 K": [-0.15, -0.09, -0.03, 0.05], "600 K": [-0.36, -0.24, -0.12, 0.01], "900 K": [-0.59, -0.41, -0.23, -0.04]}, "conductivity_mass_in_electron_masses": {"300 K": [3.4, 3.4, 3.4, 3.9], "600 K": [4.7, 4.7, 4.7, 5.2], "900 K": [6.1, 6.1, 6.2, 6.7]}, "seebeck_mass_in_electron_masses": {"300 K": [5.1, 5.1, 5.0, 4.7], "600 K": [4.4, 4.4, 4.3, 4.1], "900 K": [3.8, 3.8, 3.8, 3.6]}, "highest_power_factor_over_relaxation_time_1e10_W_per_m_K2_s": {"300 K": 12, "600 K": 18, "900 K": 19}, "doping_at_that_power_factor_per_cm3": {"300 K": 6e+20, "600 K": 1e+21, "900 K": 1e+21}, "seebeck_coefficient_at_that_power_factor_microvolt_per_K": {"300 K": 167, "600 K": 185, "900 K": 214}, "gap_of_these_bands_eV": 6.4}, "structure": {"cell": {"a": 6.737, "b": 6.927, "c": 7.058, "alpha": 63.16, "beta": 72.05, "gamma": 68.97}, "sites": [["K", "2i", 0.2413, 0.2049, 0.4212], ["Zn", "2i", 0.1733, 0.8522, 0.1284], ["B", "2i", 0.2033, 0.3165, 0.8331], ["B", "2i", 0.2555, 0.6805, 0.5662], ["B", "2i", 0.4039, 0.5055, 0.9057], ["O", "2i", 0.1292, 0.1389, 0.8815], ["O", "2i", 0.1761, 0.4931, 0.6342], ["O", "2i", 0.2198, 0.8513, 0.3798], ["O", "2i", 0.3032, 0.3276, 0.9675], ["O", "2i", 0.3585, 0.5832, 0.0841], ["O", "2i", 0.3617, 0.6862, 0.7013]], "relaxed_in": "r²SCAN", "starting_structure": "a measured one from the Crystallography Open Database"}, "ground_state": {"method": "r²SCAN", "program": "dft", "energy_above_hull_meV_per_atom": 6, "magnetic_order": "none"}, "notes_on_the_results": {"notes": ["The bands are r²SCAN's, corrected by a fit to HSE06's own levels at 40 k-points. Near the edges the fit misses a point that is left out of it by about 7 meV, on average.", "The bands have a gap of 6.40 eV, against a gap of 5.13 eV in r²SCAN with spin–orbit coupling.", "Within 0.3 eV of their top, the valence bands have maxima at a point near k = (0.17, 0.47, −0.17) (2 valleys) and at a point near k = (0.35, 0.53, 0.02) (2 valleys, 0.14 eV lower). Here k is in the reciprocal axes of the conventional cell. Valleys with a barrier of under 15 meV between them count as one.", "The highest power factor is sought among the dopings of 10¹⁷ to 10²¹ per cm³ that give the coefficient the carriers' own sign, and leave the Fermi level within 0.5 eV of the gap. At 900 K it is still rising at one of those limits."]}, "run_times": {"this_property": ["r²SCAN+SOC single point with band energies, 7 runs (22 atoms, 48 k-points): from 17 s (bands at 10 k-points) to 64 s (bands at 86 k-points) on 16 vCPUs (AMD EPYC), summing to 4.5 min.", "Gaussian-process model of a hybrid's correction to the bands, 3 runs: 2 to 4 s each on 4 vCPUs, summing to 9 s.", "HSE06+SOC single point with band energies, 2 runs (22 atoms, 18 k-points, light settings): 1.8 min (bands at 12 k-points) and 2.2 min (bands at 18 k-points) on 16 vCPUs (AMD EPYC).", "BoltzTraP2, band interpolation and Boltzmann transport (22 atoms, 10 bands, 365 irreducible k-points): 7 s on 4 vCPUs (AMD EPYC).", "BoltzTraP2, band interpolation and search for valleys (22 atoms, 10 bands, 365 irreducible k-points): 4 s on 4 vCPUs (AMD EPYC).", "Together these used 2.3 vCPU-hours."]}}